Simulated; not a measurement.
{"formula": "CuFeO", "space_group": "P4/nmm", "property": "plasma frequency and Fermi velocity", "method": {"name": "r²SCAN", "program": "The DFT code and BoltzTraP2 26.3.1", "known_error": "In our tests on 28 metals, its plasma frequencies missed the measured ones by 13% in the median and were mostly too high, most of all in the magnets Fe and FeSn, at 1.7 and 2.6 times the measured."}, "notes": ["BoltzTraP2 interpolated the bands from 720 irreducible k-points. The sums over the Fermi surface are at 300 K, without spin–orbit coupling. The plasma frequency is Drude's, unscreened. All electrons are taken to have one mean free path λ, which isn't calculated. Correlations that make electrons heavier are left out.", "These are the figures of the magnetic order that is given, and can change much with that order.", "The remaining notes are on the crystal's structure and ground state.", "r²SCAN binds monovalent Cu in oxides too weakly against divalent Cu and the metal, by about 0.1 eV for each Cu atom in our test against measurement. So it makes Cu₂O unstable against CuO and Cu, though the real one is stable.", "Without a U, r²SCAN can turn an insulating oxide or halide with moments into a metal.", "r²SCAN can give a metal moments that are too large, or that the real one lacks, and can choose the wrong order.", "r²SCAN puts the magnetic metals Cr, Fe and Co too low in energy beside many of their compounds, so this crystal's energy above the hull may be too high."], "caution": "Some of these results are doubtful; see the notes after them.", "values": {"plasma_frequency_eV": 0.82, "rms_fermi_velocity_1e5_m_per_s": 1.75, "resistivity_times_mean_free_path_1e-16_ohm_m2": 160, "lowest_plasma_frequency_eV": 0.68, "highest_plasma_frequency_eV": 1.03, "resistivity_times_mean_free_path_along_best_axis_1e-16_ohm_m2": 150, "resistivity_times_mean_free_path_along_worst_axis_1e-16_ohm_m2": 165}, "structure": {"origin_choice": 2, "cell": {"a": 2.945, "c": 7.123}, "sites": [["Cu", "2c", 0.25, 0.25, 0.0833], ["Fe", "2c", 0.25, 0.25, 0.6811], ["O", "2c", 0.25, 0.25, 0.3734]], "relaxed_in": "r²SCAN", "starting_structure": "a calculated one from the Alexandria database"}, "ground_state": {"method": "r²SCAN", "program": "dft", "energy_above_hull_meV_per_atom": 286, "magnetic_order": "antiferromagnetic"}, "notes_on_the_results": {"notes": ["The plasma frequency is 0.68 eV in the ab plane and 1.03 along c, with a root mean square of 0.82. On their own k-mesh, these sums have 0.085 states per eV and atom at the Fermi level.", "The resistivity times λ is 165 × 10⁻¹⁶ Ω m² in the ab plane and 150 along c, with a harmonic mean of 160.", "In this method it has few carriers, whose number rests on a slight overlap of the bands, so these figures are only rough.", "The remaining notes are on the crystal's structure and ground state.", "The crystal's relaxation began in space group Pmmn with 6 atoms in the primitive cell, and ended within 0.03 Å of the higher symmetry of space group P4/nmm."]}, "run_times": {"this_property": ["r²SCAN single point with band energies (6 atoms, 1,352 k-points, bands at 126 k-points, spin-polarised): 27 s on 4 vCPUs (AMD EPYC).", "r²SCAN single point with band energies, 4 runs (6 atoms, 1,352 k-points, spin-polarised): from 11 s (bands at 320 k-points) to 19 s (bands at 720 k-points) on 16 vCPUs (AMD EPYC), summing to 58 s.", "BoltzTraP2, band interpolation and Boltzmann transport, 3 runs (6 atoms, 6 bands): from 6 s (126 irreducible k-points) to 9 s (720 irreducible k-points) on 4 vCPUs (AMD EPYC), summing to 21 s.", "Together these used 19 vCPU-minutes."]}}